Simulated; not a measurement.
{"molecule": "GaMe(NMe3)", "what": "How methyl(trimethylamine)gallium ionises, takes up an electron and breaks into ions, in the gas", "formula": "C4H12GaN", "ligands": {"Me": "methyl", "NMe3": "trimethylamine"}, "about": "Each species is calculated as one molecule in vacuum, in its lowest form found. Molecules are chosen to fill series, and some have never been made.", "series": ["The ions of MMe(NMe3), in the gas", "The ions of Ga(NMe3)X, in the gas", "The ions of GaMeL (L neutral), in the gas", "The ions of GaMeₙ(NMe3), in the gas", "Ions by the loss of Me from MMe(NMe3), in the gas", "Ions by the loss of X from Ga(NMe3)X, in the gas", "Ions by the loss of Me from GaMeL (L neutral), in the gas", "Ions by the loss of Me from GaMeₙ(NMe3), in the gas", "Ions by the loss of NMe3 from MMe(NMe3), in the gas", "Ions by the loss of NMe3 from Ga(NMe3)X, in the gas", "Ions by the loss of L from GaMeL (L neutral), in the gas", "Ions by the loss of NMe3 from GaMeₙ(NMe3), in the gas"], "method": {"program": "PySCF 2.15.1, with density fitting. Our own code converges most of its orbitals, by direct minimisation, moves the atoms, and does some of its sums in a faster order.", "structures": "Relaxed in ωB97X-D3(BJ) and def2-TZVP (def2-SVP on C and H past 12 atoms), with core potentials beyond Kr, and with diffuse s and p functions for an anion. Differences of its forces gave the harmonic vibrations. Hirshfeld's charges and spins rest on spherical, spin-restricted Hartree–Fock atoms in their ground configurations, with fractional fillings.", "search": "A neutral's shapes, conformers and spins were searched with the learned potential OrbMol-v2, and then with DFT. Each ion was relaxed in its likely spins, first in def2-SVP, from the neutral's structure, from forms that the potential proposed and, with up to 8 atoms, from stretched and bent ones. It's the lowest form that any start reached, even if its bonds changed. Other isomers weren't searched for, and may lie lower.", "energies": "Differences of single points on those structures, with all electrons and scalar relativity (X2C), in x2c-TZVPPall with diffuse s, p and d functions (on H, x2c-TZVPall with a diffuse s). Each electronic state is the lowest found in ωB97X-D3(BJ), and the other methods start from it. Open shells are unrestricted, and so is a singlet where that was found to lower it. The main method is ωB97M-V, whose VV10 term is added after convergence, and B2GP-PLYP is a double hybrid. Each species has the spin that is lowest in ωB97M-V, unless all three other functionals put another lower. PBE0, and r²SCAN more so, tend to spread a hole or an extra electron too widely, which makes such ions too stable. An anion counts only if it holds its electron, in ωB97M-V and at its own structure, since the energy of one that doesn't depends on the basis.", "CCSD(T)": "On BHandHLYP's determinant of the same state, in x2c-QZVPPall with diffuse s to f functions (on H, x2c-TZVPPall with diffuse s and p). The empty orbitals are cut to the natural ones with fillings over about 10⁻⁴, and MP2 adds the rest. The valence is correlated, with the outer core of groups 1 to 12 and the filled d shell of groups 13 and 14. It isn't extrapolated to a complete basis.", "shared_terms": "Every method's value includes the same spin–orbit shift, from two-component X2C with Boettger's screening, in a split-valence basis, with 30% exact and 70% non-collinear Slater exchange, whose spin part is scaled where a transition metal's spin would otherwise change. In tests that scaling itself lowered a state by up to 0.14 eV (2% of an ionisation energy), and which states had it isn't recorded. The shift can also miss much of a degenerate level's lowering, which matters most in small radicals of heavy metals. Adiabatic values and thresholds are for 0 K, with the same unscaled zero-point energies. Vertical ones have none. An affinity is positive where the anion lies below the neutral.", "neutrals_whose_search_was_refined_in_PBE0-D3(BJ)_in_dft": ["CH3", "GaMe", "NMe3"]}, "checks_against_measurements": ["On 58 measured vertical ionisation energies of main-group molecules (all closed-shell, and mostly halides, hydrides and organics), ωB97M-V is off by a mean of 0.14 eV (1.3%), which passes the limit of 3% that was set beforehand, as do its trends. It had no case like this one, so this counts as unchecked.", "On 34 measured adiabatic ionisation energies of main-group molecules (mostly small hydrides, halides and alkyls, and none of Ga, In, Sn or Zn), ωB97M-V is off by a mean of 0.16 eV (1.6%), which passes the limit of 3% that was set beforehand, as do its trends. It had no case like this one, so this counts as unchecked.", "On 16 measured thresholds of dissociative ionisation (of halomethanes, three hydrides and three carbonyls), ωB97M-V is off by a mean of 0.25 eV (2.1%), which passes the limit of 3% that was set beforehand, as do its trends. It had no case like this one, so this counts as unchecked.", "Vertical affinities and the other thresholds have no check of their own."], "check_of_the_search": "120 of these molecules, of up to 25 atoms, were drawn at random and calculated again from other starts, with twice the search. Of 63 main-group ones, 59 kept their ionisation energies and adiabatic affinity within 0.05 eV (about 0.5% of an ionisation energy), and in 1 a value changed by over 0.2 eV or only one search found the ion. Of 57 with a transition metal, 54 kept their ionisation energies and adiabatic affinity within 0.05 eV (about 0.5% of an ionisation energy), and in none a value changed by over 0.2 eV or only one search found the ion.", "check_in_a_second_code": "Psi4 1.11 repeated ωB97M-V's single points for 56 small molecules drawn at random, from its own first guess and with no search for the electronic state. Of 99 adiabatic ionisation energies and affinities, 88 agree within 0.02 eV (about 0.2% of an ionisation energy, or 1% of an affinity), and 9 differ by over 0.1 eV. In 8 of those Psi4's total energies are the higher, as they would be if it stopped in a higher state. The median difference is 0.3 meV. ", "ionisation": {"vertical_ionisation_energy": {"eV": {"ωB97M-V": 6.89, "PBE0-D3(BJ)": 6.73, "r²SCAN-D4": 6.72, "B2GP-PLYP-D3(BJ)": 6.8, "CCSD(T)": 6.94}, "agreement": "They agree on its sign, and span 0.22 eV (3% of ωB97M-V's).", "of_which_eV": {"spin–orbit": 0.0}}, "adiabatic_ionisation_energy": {"eV": {"ωB97M-V": 6.4, "PBE0-D3(BJ)": 6.27, "r²SCAN-D4": 6.22, "B2GP-PLYP-D3(BJ)": 6.28, "CCSD(T)": 6.4}, "agreement": "They agree on its sign, and span 0.18 eV (3% of ωB97M-V's).", "of_which_eV": {"zero-point": 0.06, "spin–orbit": 0.0}}, "the_ion's_relaxation_from_the_neutral's_structure_in_ωB97M-V_eV": -0.54, "the_orbital_that_is_emptied_in_ωB97M-V": {"percent_on": {"Ga 4s": 32, "Ga 4p": 27, "C 2p": 27, "beyond the free atoms' filled and partly filled shells": 4}, "rms_radius_Å": 1.9, "without_that_electron_it_is_a": "doublet"}}, "attachment": {"notes": ["At the neutral's structure, GaMe(NMe3)⁻ isn't bound in these calculations, so no vertical affinity is given.", "No form of GaMe(NMe3)⁻ was found that holds its electron and lies less than 1 eV above GaMe(NMe3), in ωB97X-D3(BJ) and without zero-point energy.", "With its dipole of 3.3 D in ωB97M-V, the neutral may hold an electron very weakly at its own structure, farther out than these bases reach."]}, "breaking": {"a_threshold_is": "The least energy that an electron has to bring, for two parts at rest in their lowest forms. An ion can appear later than that, since no barrier or rate of breaking is calculated, and attachment happens only at the molecule's resonances, which aren't calculated either. A negative threshold means that the step gives out energy. To break a bond into neutrals or an ion pair, an electron usually has to excite the molecule first, which can take several eV more than the energy given. Only the breaks that are listed were calculated, and another, such as one within a ligand or the loss of H2 or HX, may need less.", "breaks": [{"parts": [{"species": "Ga(NMe3)", "name": "(trimethylamine)gallium", "spins": {"Ga(NMe3)": "doublet", "Ga(NMe3)⁺": "singlet"}, "in_ωB97M-V_eV": {"adiabatic ionisation energy": 4.66}, "notes": ["The lowest form found of Ga(NMe3)⁻ doesn't hold its electron in ωB97M-V."]}, {"species": "CH3", "name": "methyl radical", "spins": {"CH3": "doublet", "CH3⁺": "singlet", "CH3⁻": "singlet"}, "in_ωB97M-V_eV": {"adiabatic ionisation energy": 9.74, "adiabatic electron affinity": 0.05}}], "thresholds": [{"bond dissociation energy at 0 K": "GaMe(NMe3) → Ga(NMe3) + CH3", "eV": {"ωB97M-V": 2.68, "PBE0-D3(BJ)": 2.54, "r²SCAN-D4": 2.42, "B2GP-PLYP-D3(BJ)": 2.59, "CCSD(T)": 2.65}, "agreement": "They agree on its sign, and span 0.26 eV (10% of ωB97M-V's).", "of_which_eV": {"zero-point": -0.14, "spin–orbit": -0.02}}, {"dissociative ionisation": "e⁻ + GaMe(NMe3) → Ga(NMe3)⁺ + CH3 + 2 e⁻", "eV": {"ωB97M-V": 7.34, "PBE0-D3(BJ)": 7.29, "r²SCAN-D4": 7.27, "B2GP-PLYP-D3(BJ)": 7.23, "CCSD(T)": 7.35}, "agreement": "They agree on its sign, and span 0.12 eV (2% of ωB97M-V's).", "of_which_eV": {"zero-point": -0.12, "spin–orbit": 0.0}, "dissociation_energy_of_GaMe(NMe3)⁺_into_these_in_ωB97M-V_eV": 0.94}, {"dissociative ionisation": "e⁻ + GaMe(NMe3) → Ga(NMe3) + CH3⁺ + 2 e⁻", "eV": {"ωB97M-V": 12.42, "PBE0-D3(BJ)": 12.53, "r²SCAN-D4": 12.58, "B2GP-PLYP-D3(BJ)": 12.36, "CCSD(T)": 12.46}, "agreement": "They agree on its sign, and span 0.22 eV (2% of ωB97M-V's).", "of_which_eV": {"zero-point": -0.1, "spin–orbit": -0.02}, "dissociation_energy_of_GaMe(NMe3)⁺_into_these_in_ωB97M-V_eV": 6.02}, {"dissociative attachment": "e⁻ + GaMe(NMe3) → Ga(NMe3) + CH3⁻", "eV": {"ωB97M-V": 2.63, "PBE0-D3(BJ)": 2.61, "r²SCAN-D4": 2.55, "B2GP-PLYP-D3(BJ)": 2.63, "CCSD(T)": 2.6}, "agreement": "They agree on its sign, and span 0.08 eV (3% of ωB97M-V's).", "of_which_eV": {"zero-point": -0.17, "spin–orbit": -0.02}}, {"ion pair": "e⁻ + GaMe(NMe3) → Ga(NMe3)⁺ + CH3⁻ + e⁻", "eV": {"ωB97M-V": 7.29, "PBE0-D3(BJ)": 7.37, "r²SCAN-D4": 7.4, "B2GP-PLYP-D3(BJ)": 7.28, "CCSD(T)": 7.3}, "agreement": "They agree on its sign, and span 0.12 eV (2% of ωB97M-V's).", "of_which_eV": {"zero-point": -0.15, "spin–orbit": 0.0}}]}, {"parts": [{"species": "GaMe", "name": "methylgallium", "spins": {"GaMe": "singlet", "GaMe⁺": "doublet"}, "in_ωB97M-V_eV": {"adiabatic ionisation energy": 7.82}, "notes": ["No form of GaMe⁻ was found that holds its electron and lies less than 1 eV above GaMe, in ωB97X-D3(BJ) and without zero-point energy."]}, {"species": "NMe3", "name": "trimethylamine", "spins": {"NMe3": "singlet", "NMe3⁺": "doublet"}, "in_ωB97M-V_eV": {"adiabatic ionisation energy": 7.72}, "notes": ["No form of NMe3⁻ was found that holds its electron and lies less than 1 eV above NMe3, in ωB97X-D3(BJ) and without zero-point energy."]}], "thresholds": [{"bond dissociation energy at 0 K": "GaMe(NMe3) → GaMe + NMe3", "eV": {"ωB97M-V": 0.45, "PBE0-D3(BJ)": 0.48, "r²SCAN-D4": 0.51, "B2GP-PLYP-D3(BJ)": 0.52, "CCSD(T)": 0.5}, "agreement": "They agree on its sign, and span 0.07 eV (16% of ωB97M-V's).", "of_which_eV": {"zero-point": -0.07, "spin–orbit": 0.0}}, {"dissociative ionisation": "e⁻ + GaMe(NMe3) → GaMe⁺ + NMe3 + 2 e⁻", "eV": {"ωB97M-V": 8.26, "PBE0-D3(BJ)": 8.2, "r²SCAN-D4": 8.23, "B2GP-PLYP-D3(BJ)": 8.28, "CCSD(T)": 8.38}, "agreement": "They agree on its sign, and span 0.18 eV (2% of ωB97M-V's).", "of_which_eV": {"zero-point": -0.05, "spin–orbit": 0.0}, "dissociation_energy_of_GaMe(NMe3)⁺_into_these_in_ωB97M-V_eV": 1.86}, {"dissociative ionisation": "e⁻ + GaMe(NMe3) → GaMe + NMe3⁺ + 2 e⁻", "eV": {"ωB97M-V": 8.17, "PBE0-D3(BJ)": 8.04, "r²SCAN-D4": 7.98, "B2GP-PLYP-D3(BJ)": 8.22, "CCSD(T)": 8.32}, "agreement": "They agree on its sign, and span 0.34 eV (4% of ωB97M-V's).", "of_which_eV": {"zero-point": -0.11, "spin–orbit": 0.0}, "dissociation_energy_of_GaMe(NMe3)⁺_into_these_in_ωB97M-V_eV": 1.77}]}], "notes": ["In ωB97M-V the lowest dissociative ionisation here is e⁻ + GaMe(NMe3) → Ga(NMe3)⁺ + CH3 + 2 e⁻, at 7.34 eV. It's the lowest in the other methods too."]}, "structures": [{"species": "GaMe(NMe3)", "spin": "singlet", "spins_relaxed": ["singlet", "triplet"], "starts_relaxed": {"by the learned potential": 46, "by DFT": 2}, "in_ωB97X-D3(BJ)": {"parts": [{"part": "Ga", "count": 1, "Hirshfeld_charge_e": 0.08}, {"part": "Me", "count": 1, "distances_Å": {"Ga–C": 2.054}, "Hirshfeld_charge_e": -0.26}, {"part": "NMe3", "count": 1, "distances_Å": {"Ga–N": 2.504}, "Hirshfeld_charge_e": 0.17}], "angles_degrees": {"C–Ga–N": [90]}, "zero_point_energy_eV": 4.282, "atoms_Å": "Ga 0.000 0.000 0.000; C -1.825 0.804 0.491; H -1.786 1.551 1.305; H -2.511 0.002 0.816; H -2.295 1.295 -0.382; C 1.221 2.666 1.247; N 0.963 2.307 -0.144; C 0.062 3.260 -0.786; C 2.212 2.173 -0.891; H 0.269 2.740 1.793; H 1.756 3.632 1.334; H 1.834 1.882 1.720; H -0.872 3.331 -0.213; H -0.180 2.912 -1.801; H 0.515 4.269 -0.860; H 2.770 3.130 -0.931; H 2.842 1.406 -0.419; H 1.994 1.846 -1.919"}}, {"species": "GaMe(NMe3)⁺", "spin": "doublet", "⟨S²⟩_in_ωB97M-V": 0.75, "starts_relaxed": {"by the learned potential": 20, "by DFT": 3}, "in_ωB97X-D3(BJ)": {"parts": [{"part": "Ga", "count": 1, "Hirshfeld_charge_e": 0.52, "Hirshfeld_spin": 0.68}, {"part": "Me", "count": 1, "distances_Å": {"Ga–C": 1.98}, "Hirshfeld_charge_e": -0.01, "Hirshfeld_spin": 0.21}, {"part": "NMe3", "count": 1, "distances_Å": {"Ga–N": 2.09}, "Hirshfeld_charge_e": 0.48, "Hirshfeld_spin": 0.11}], "angles_degrees": {"C–Ga–N": [111]}, "zero_point_energy_eV": 4.34, "atoms_Å": "Ga 0.000 0.000 0.000; C 0.408 -1.174 1.541; H 1.445 -1.534 1.459; H -0.286 -2.024 1.556; H 0.288 -0.584 2.463; C 1.992 1.910 0.961; N 1.569 1.338 -0.342; C 1.138 2.418 -1.265; C 2.676 0.556 -0.947; H 1.150 2.450 1.420; H 2.825 2.615 0.811; H 2.319 1.105 1.632; H 0.305 2.978 -0.816; H 0.805 1.981 -2.216; H 1.976 3.107 -1.454; H 3.539 1.211 -1.144; H 2.986 -0.244 -0.261; H 2.342 0.116 -1.899"}}], "run_times": ["search over shapes, conformers and spins, with the learned potential OrbMol-v2, 2 runs (14 to 18 atoms): 65 to 68 s each on 4 vCPUs (AMD EPYC).", "ωB97X-D3(BJ) relaxations of a neutral species, with its vibrations, and its single points in four functionals and with spin–orbit coupling, and its ions at that structure, its Hartree–Fock orbitals and its dipole in small fields, in PySCF (18 atoms): 563 s on 8 vCPUs (AMD EPYC).", "CCSD(T) in a quadruple-zeta basis, in PySCF, 6 runs (14 to 18 atoms): 194 to 4,344 s each on 16 vCPUs (AMD EPYC, Intel Xeon).", "search over the ions' shapes, conformers and spins, with the learned potential OrbMol-v2, 5 runs (4 to 18 atoms): 17 to 74 s each on 4 vCPUs (AMD EPYC).", "ωB97X-D3(BJ) relaxations of a cation, with its vibrations, and its single points in four functionals and with spin–orbit coupling, in PySCF (18 atoms): 741 s on 8 vCPUs (AMD EPYC).", "ωB97X-D3(BJ) relaxations of an anion, in PySCF (18 atoms): 316 s on 8 vCPUs (AMD EPYC).", "ωB97X-D3(BJ) relaxations of a neutral species, with its vibrations, and its single points in four functionals and with spin–orbit coupling, and its ions at that structure, its Hartree–Fock orbitals and its dipole in small fields, in PySCF, 4 runs (4 to 14 atoms): 35 to 1,209 s each on 4 vCPUs (AMD EPYC, Intel Xeon).", "ωB97X-D3(BJ) relaxations of a cation, with its vibrations, and its single points in four functionals and with spin–orbit coupling, in PySCF, 4 runs (4 to 14 atoms): 17 to 472 s each on 4 vCPUs (AMD EPYC, Intel Xeon).", "ωB97X-D3(BJ) relaxations of an anion, in PySCF, 3 runs (5 to 14 atoms): 48 to 1,505 s each on 4 vCPUs (AMD EPYC).", "CCSD(T) in a quadruple-zeta basis, in PySCF, 5 runs (4 to 5 atoms): 9 to 60 s each on 4 vCPUs (AMD EPYC).", "ωB97X-D3(BJ) relaxations of an anion, with its vibrations, and its single points in four functionals and with spin–orbit coupling, in PySCF (4 atoms): 29 s on 4 vCPUs (AMD EPYC).", "CCSD(T) in a quadruple-zeta basis, in PySCF, 2 runs (13 atoms): 190 to 281 s each on 8 vCPUs (AMD EPYC, Intel Xeon)."]}